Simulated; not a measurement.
{"series": "Cr at the interfaces of Ir (fcc)", "what_changes": "the other material or the faces that meet", "about": "These values are gathered from the members' own records, and the series may have further members that aren't given here. A pair of members is compared in the methods that have both. The methods disagree on it if two put it in opposite orders, each by more than any stated margin, and it's otherwise too close to tell if one is within that margin. Signs are counted likewise. A percentage is null where the mean size is within the margin. Agreement between methods doesn't show that they're right.", "quantities": [{"quantity": "segregation energy, in eV: the guest's lowest form at the interface less its lowest in the bulk, so negative where it's bound", "methods_and_checks": ["r²SCAN relaxations, from a learned potential's search, with the other methods as single points on those structures, scaled to their own lattices. They're at 0 K, with one guest in a small periodic cell. In our tests on 6 cases at interfaces, twice the area moved the lowest segregation energy by 0.04 eV on average (8% of the mean size, and at most 0.11 eV), and the change in the work of separation by 0.07 eV on average (8% of the mean size, and at most 0.18 eV). Harder searches on other potentials found a form over 0.05 eV lower, in the bulk or at the interface, in none of 20 random cases, and on the faces in 4 of 20. None of those tests had a compound wire or SiO2. Too few measurements could be compared to pass or fail our segregation energies at interfaces. Against the only one, a loosely measured enthalpy at Al's interface with Al₂O₃, r²SCAN bound the guest too weakly, by 57% of the measured size."], "members": [{"member": "coincidence interface of Ir(111) with O-terminated α-quartz SiO2(0001)", "r²SCAN": -1.91}, {"member": "coincidence interface of Ir(111) with Ti-terminated TiN(111)", "r²SCAN": 0.13, "RPBE": 0.14}]}, {"quantity": "change in the ideal work of separation, in eV for each guest, when the interface is parted into two free faces, with the guest on the face of the wire", "methods_and_checks": ["r²SCAN relaxations, from a learned potential's search, with the other methods as single points on those structures, scaled to their own lattices. They're at 0 K, with one guest in a small periodic cell. In our tests on 6 cases at interfaces, twice the area moved the lowest segregation energy by 0.04 eV on average (8% of the mean size, and at most 0.11 eV), and the change in the work of separation by 0.07 eV on average (8% of the mean size, and at most 0.18 eV). Harder searches on other potentials found a form over 0.05 eV lower, in the bulk or at the interface, in none of 20 random cases, and on the faces in 4 of 20. None of those tests had a compound wire or SiO2. This sort missed its lab check, of the sign of a guest's effect on adhesion. With the guest in the lowest form that counted on either face, r²SCAN (in some cases r²SCAN+rVV10) had the right sign in 12 of 13 cases where it lowers a measured adhesion, and in 6 of 11 where it raises one (3 of 11 before we found values on oxides' faces unsound, and stopped counting them). With the guest kept on the wire's face those were 9 of 13 and 9 of 11. Most of the measurements are loose, and a bare face can be far more reactive than a real one."], "members": [{"member": "coincidence interface of Ir(111) with O-terminated α-quartz SiO2(0001)", "r²SCAN": 1.52}, {"member": "coincidence interface of Ir(111) with Ti-terminated TiN(111)", "r²SCAN": -0.36, "RPBE": -0.37}]}]}